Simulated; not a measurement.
{"formula": "Cu5Ga", "space_group": "P-62m", "property": "relaxed structure and formation energy", "method": {"name": "r²SCAN", "program": "dft", "known_error": "On alloys and other crystals with few anions or none in our tests, it missed measured formation enthalpies by 0.05 eV per atom and volumes by 1.5% on average. Its competing phases and elements may have used one too. Put on one zero, their energies agreed within 0.13 meV per atom in nine of ten, but about one magnetic run in fifty ended in another state."}, "notes": ["A learned potential took the relaxation's first steps, and DFT finished it. No distortion of lower symmetry was looked for, except any that an order of spins or orbitals brings, so the crystal may be unstable against one.", "The hull is built from a list of measured and predicted phases of these elements, in the same method. Most of those were relaxed by a learned potential and then loosely by DFT, which in a few left the potential's cell as it was.", "In our tests the cohesive energies of 22 transition metals missed by 0.4 eV per atom on average, and a compound carries its elements' errors in proportion.", "The states at the Fermi level are averaged over about 0.1 eV.", "A label such as Cu1 counts that element's sites, in the structure's order.", "The formation energy is relative to fcc Cu and α-Ga."], "structure": {"cell": {"a": 4.433, "c": 4.188}, "sites": [["Cu", "2c", "1/3", "2/3", 0], ["Cu", "3g", 0.335, 0, 0.5], ["Ga", "1a", 0, 0, 0]], "relaxed_in": "r²SCAN", "before_relaxation": {"source": "a guess, made by putting other elements into another crystal's structure, and relaxing or resizing it with learned potentials", "space_group": "P-62m", "cell": {"a": 4.44, "c": 4.196}, "sites": [["Cu", "2c", "1/3", "2/3", 0], ["Cu", "3g", 0.3354, 0, 0.5], ["Ga", "1a", 0, 0, 0]]}}, "values": {"formation_energy_eV_per_atom": -0.075, "energy_above_hull_meV_per_atom": 0, "cohesive_energy_eV_per_atom": 3.79, "band_gap_eV": 0.0, "states_at_fermi_level_per_eV_per_atom": 0.27, "unenhanced_sommerfeld_coefficient_mJ_per_K2_per_mol_of_atoms": 0.63, "density_g_per_cm3": 9.03, "volume_Å3_per_atom": 11.88, "magnetic_order": "none", "dimensions_of_bonding": 3, "is_polar": false, "nearest_neighbours_Å": {"Cu–Cu": 2.55, "Cu–Ga": 2.56}, "neighbours": {"Cu1": "9 Cu at 2.56 Å and 3 Ga at 2.56 Å [anticuboctahedron]", "Cu2": "10 Cu (4 at 2.55, 4 at 2.56 and 2 at 2.57 Å) and 2 Ga at 2.57 Å [anticuboctahedron]", "Ga": "12 Cu (6 at 2.56 and 6 at 2.57 Å) [anticuboctahedron]"}, "lowest_mixture_of_other_formulas": [{"formula": "Cu4Ga", "space_group": "Pnma", "share_of_atoms": 0.833, "formation_energy_eV_per_atom": -0.087, "structure_is_by_analogy": true}, {"formula": "Cu", "share_of_atoms": 0.167}], "energy_above_that_mixture_meV_per_atom": -2}, "notes_on_the_results": {"notes": ["Another structure of this formula, one from Alexandria in space group Cmmm, lies 9 meV per atom above the crystal.", "The relaxed crystal is itself among the listed phases, one built by analogy with a form of Cu₅Al.", "No lower state came from starting with parallel spins."]}, "run_times": {"relaxation_and_ground_state": ["The learned potential PET-MAD, first guess at the structure, which DFT may not use (6 atoms): 10 s on 4 vCPUs (Intel Xeon).", "r²SCAN single point, 5 runs (6 atoms): from 9 s (150 k-points, spin-polarised) to 15 s (1,452 k-points) on 4 vCPUs (AMD EPYC), summing to 57 s.", "r²SCAN relaxation, 2 runs (6 atoms): 16 s (9×9×9 k-mesh, 8 steps) and 22 s (1,452 k-points, 4 steps) on 4 vCPUs (AMD EPYC).", "r²SCAN single point with band energies (6 atoms, 810 k-points, bands at 255 k-points): 22 s on 4 vCPUs (AMD EPYC).", "Together these used 8.5 vCPU-minutes."]}}